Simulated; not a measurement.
{"formula": "MgZnTe2", "space_group": "P3m1", "property": "electronic permittivity and Born charges", "method": {"name": "HSE06 perturbation theory, with the ions held, on the structure from r²SCAN+rVV10", "program": "dft", "known_error": "In our tests of HSE06 on 19 crystals without moments, the electronic permittivity was typically 2% from the measured one, and at worst 35% too low."}, "notes": ["The indices and the reflectance, at normal incidence, hold well below the gap and above the vibrations, and the polarisability is by Clausius and Mossotti's relation. A single permittivity is a mean over directions, and the single index and the reflectance follow from the mean electronic permittivity. The principal indices are listed lowest first, and the birefringence is their spread.", "Tensors have x along a and y in the plane of a and b, and a Born tensor is that of the atom at its site's listed position, with a row for each direction of the field. An element's sites are numbered in the structure's order.", "The structure's stability wasn't tested in HSE06.", "The values leave out spin–orbit coupling.", "The remaining notes are on the crystal's structure and ground state.", "The gap in r²SCAN+rVV10 is typically 20 to 30% too narrow, by our tests.", "With spin–orbit coupling a gap in r²SCAN+rVV10 is usually too narrow, so it needn't be nearer the real one than the gap without."], "caution": "The crystal's structure or ground state is in some doubt; see the notes after the results.", "values": {"electronic_permittivity": 6.08, "refractive_index": 2.47, "principal_refractive_indices": [2.454, 2.472, 2.472], "birefringence": 0.018, "reflectance_below_the_gap": 0.179, "electronic_polarisability_Å3_per_formula_unit": 18.5, "electronic_permittivity_tensor": [[6.11, 0, 0], [0, 6.11, 0], [0, 0, 6.02]], "born_charges_e": [{"site": "Mg", "mean": 1.91, "tensor": [[1.77, 0, 0], [0, 1.77, 0], [0, 0, 2.17]]}, {"site": "Zn", "mean": 2.06, "tensor": [[2.14, 0, 0], [0, 2.14, 0], [0, 0, 1.9]]}, {"site": "Te1", "mean": -2.05, "tensor": [[-2.15, 0, 0], [0, -2.15, 0], [0, 0, -1.87]]}, {"site": "Te2", "mean": -1.91, "tensor": [[-1.76, 0, 0], [0, -1.76, 0], [0, 0, -2.2]]}]}, "structure": {"cell": {"a": 4.411, "c": 7.3}, "sites": [["Mg", "1a", 0, 0, 0], ["Zn", "1b", "1/3", "2/3", 0.4986], ["Te", "1a", 0, 0, 0.3829], ["Te", "1b", "1/3", "2/3", 0.8605]], "relaxed_in": "r²SCAN+rVV10", "starting_structure": "a calculated one from the Alexandria database"}, "ground_state": {"method": "r²SCAN+rVV10", "program": "dft", "energy_above_hull_meV_per_atom": 27, "magnetic_order": "none"}, "notes_on_the_results": {"notes": ["The remaining notes are on the crystal's structure and ground state.", "Another structure of this formula, one from Alexandria in space group I-42d, lies 11 meV per atom below the crystal."]}, "run_times": {"this_property": ["HSE06 single point (4 atoms, 48 k-points): 8 s on 16 vCPUs (AMD EPYC).", "HSE06 DFPT permittivity and Born charges with their ground state (4 atoms, 48 k-points, 600-point k-mesh for the field's response in a reduced basis, 1,568-point k-mesh for the sum of the electric susceptibility, 18-point k-mesh for the exact exchange in that response): 4.1 min on 32 vCPUs (AMD EPYC).", "Together these used 2.2 vCPU-hours."]}}